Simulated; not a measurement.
{"formula": "Ge5As2Te8", "space_group": "P-3m1", "property": "plasma frequency and Fermi velocity", "method": {"name": "r²SCAN+rVV10", "program": "The DFT code and BoltzTraP2 26.3.1", "known_error": "In our tests on 28 metals, its plasma frequencies missed the measured ones by 13% in the median and were mostly too high, most of all in the magnets Fe and FeSn, at 1.7 and 2.6 times the measured."}, "caution": "Some of these results are doubtful; see the notes after them.", "values": {"plasma_frequency_eV": null, "rms_fermi_velocity_1e5_m_per_s": null, "resistivity_times_mean_free_path_1e-16_ohm_m2": null}, "structure": {"cell": {"a": 4.148, "c": 27.017}, "sites": [["Ge", "1a", 0, 0, 0], ["Ge", "2d", "1/3", "2/3", 0.1285], ["Ge", "2d", "1/3", "2/3", 0.7425], ["As", "2c", 0, 0, 0.3883], ["Te", "2c", 0, 0, 0.1921], ["Te", "2d", "1/3", "2/3", 0.32], ["Te", "2d", "1/3", "2/3", 0.5553], ["Te", "2d", "1/3", "2/3", 0.936]], "relaxed_in": "r²SCAN+rVV10", "starting_structure": "a calculated one from the Materials Project"}, "ground_state": {"method": "r²SCAN+rVV10", "program": "dft", "energy_above_hull_meV_per_atom": 37, "magnetic_order": "none"}, "notes_on_the_results": {"notes": ["BoltzTraP2 interpolated the bands from 1106 irreducible k-points. The sums over the Fermi surface are at 300 K, without spin–orbit coupling. The plasma frequency is Drude's, unscreened. All electrons are taken to have one mean free path λ, which isn't calculated. Correlations that make electrons heavier are left out. The figures below failed a check, so they are only a guide, and aren't given as values.", "The plasma frequency is 0.23 eV in the ab plane and 0.05 along c, with a root mean square of 0.19. The root-mean-square velocity is 3.70 × 10⁵ m/s.", "The resistivity times λ is 4000 × 10⁻¹⁶ Ω m² in the ab plane and 43000 along c, with a harmonic mean of 5700. A product of over 999 isn't given as a value, since it is only rough, and the k-mesh's noise can make it far too low.", "With under 0.02 states per eV and atom at the Fermi level the sums are unsure, since the k-meshes may miss or misjudge such small pockets of carriers. The valence and conduction bands overlap by next to nothing, if at all, so the number of carriers depends strongly on the temperature.", "A plasma frequency under 0.2 eV may be mostly the k-mesh's noise.", "The remaining notes are on the crystal's structure and ground state.", "Learned potentials relaxed some other structures of this formula and put them higher, and DFT didn't calculate them, so one may still be lower.", "The ground state's bands, in r²SCAN+rVV10, touch or overlap only slightly, and that functional can close a real gap."]}, "run_times": {"this_property": ["r²SCAN+rVV10 single point with band energies, 9 runs (15 atoms, 144 k-points): from 12 s (bands at 32 k-points) to 2.2 min (bands at 1,106 k-points) on 16 vCPUs, summing to 9.0 min.", "BoltzTraP2, band interpolation and Boltzmann transport, 5 runs (15 atoms, 6 bands): from 2 s (32 irreducible k-points) to 9 s (1,106 irreducible k-points) on 4 vCPUs (AMD EPYC), summing to 19 s.", "Together these used 2.4 vCPU-hours."]}}